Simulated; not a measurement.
{"formula": "Ca2CoRh2", "space_group": "Immm", "property": "magnetocrystalline anisotropy and orbital moments", "method": {"name": "r²SCAN with spin–orbit coupling, in the projected form, by second variation, summed by tetrahedra", "program": "dft", "known_error": "On 20 ferromagnetic metals in our tests, given their measured structures and orders, it had the measured easy direction for 16 and the anisotropy constant within a factor of two for 10, but another order can reverse its sign. r²SCAN has no unique form for spins that can tilt. On 60 random magnets with small cells, in the DFT code but with smearing, older PAW data and coarser k-meshes, the spin–orbit part in its multicollinear form, which we trust less, differed from the projected form's by a median of 21%, and had the other sign for 6. In the projected form, second variation came within 10% of self-consistent runs for 56 of the 58 of those that had both."}, "notes": ["The anisotropy is for 0 K, and includes the dipolar energy. We haven't tested the orbital moments against measurements.", "The remaining notes are on the crystal's structure and ground state.", "r²SCAN puts the magnetic metals Cr, Fe and Co too low in energy beside many of their compounds, so one that has been made can seem unstable, most of all where that element is among its competing phases.", "r²SCAN can give a metal moments that are too large, or that the real one lacks, and can choose the wrong order."], "structure": {"cell": {"a": 4.01, "b": 5.496, "c": 8.952}, "sites": [["Ca", "4i", 0, 0, 0.2967], ["Co", "2b", 0, 0.5, 0.5], ["Rh", "4g", 0, 0.261, 0]], "relaxed_in": "r²SCAN", "starting_structure": "a calculated one from the Alexandria database"}, "values": {"anisotropy_constant_MJ_per_m3": 0.48, "anisotropy_energy_meV_per_magnetic_atom": 0.3, "easy_axis": "a", "hard_axis": "b", "direction_is_clear_of_the_k_point_error": true, "orbital_moments_μB": {"spins along a": {"Co": 0.1, "Rh": 0.053}, "spins along c": {"Co": 0.068, "Rh": 0.047}}}, "ground_state": {"method": "r²SCAN", "program": "dft", "energy_above_hull_meV_per_atom": 42, "magnetic_order": "antiferromagnetic"}, "notes_on_the_results": {"notes": ["In the calculated order, spins are parallel out to 5.50 Å, and opposed in all of the Co–Co pairs at 5.62 Å and in none at 6.80 Å. The real crystal's pattern can be another.", "Spin–orbit coupling is added to the collinear state by second variation. In r²SCAN the spin moments within atomic spheres are Co ±2.14, Rh ±0.56 μB. The magnetic atoms are taken to be those of Co.", "The easiest direction is a. Spins along c cost 0.298 meV per magnetic atom more, and along b, the hardest, 1.696. The barrier between the first two is K = 0.48 MJ/m³, to within about 0.06 from the k-points and how they are summed.", "In meV per magnetic atom, the energy along c less that along a is made of +0.269 from spin–orbit coupling in second variation with smearing, −0.032 from removing the smearing and +0.062 from the dipolar fields between the atoms (without a sample's shape). Half the change in each element's spin–orbit energy is Ca −0.011, Co +0.192, Rh +0.108. That splits what two elements cause together equally between them, and would add up to the first part if second order were exact.", "Orbital moments are means over a site's atoms, projected on orthogonalised (Löwdin) atomic orbitals, in second variation, and positive where parallel to the atom's spin.", "The dipolar part is summed over the spin density of the run without spin–orbit coupling. It leaves out each atom's field on itself, taking an atom to be all the points that lie nearest to it. With touching spheres as the atoms, it would be +0.064 meV per magnetic atom, in place of +0.062.", "In its projected form, r²SCAN sees the spin density only along the direction that is being tested, so a tilt of the spins away from that direction has no exchange field.", "The finest k-mesh has 1,728 points. The directions' energies are summed on it by tetrahedra, which have no smearing but converge more slowly with the k-mesh. The density, the spin and orbital moments and the elements' shares have a Gaussian smearing of 0.1 eV. The PAW data and the cutoff, of 561 eV, are the defaults of the DFT code."]}, "run_times": {"this_property": ["r²SCAN single point (10 atoms, 216 k-points, spin-polarised): 54 s on 4 vCPUs (Intel Xeon).", "NumPy and SciPy, dipolar sum over the spin density: 10 s on 4 vCPUs (Intel Xeon).", "r²SCAN single point with force-theorem magnetic anisotropy, continued from the converged state (10 atoms, 216 k-points, 1,728-point k-mesh for the non-self-consistent bands, spin-polarised): 14 min on 4 vCPUs (Intel Xeon).", "Together these used 60 vCPU-minutes."]}}